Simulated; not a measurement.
{"formula": "NiTa3S6", "space_group": "P6_322", "property": "band gap", "method": {"name": "HSE06, without phonons or spin–orbit coupling", "program": "dft", "known_error": "In our tests HSE06 left no gap in two magnets that are measured to have one of about 1 eV or more."}, "notes": ["The calculation keeps the crystal's symmetry, so it could miss a gap that needs orbitals or charges to order, or atoms to pair.", "The remaining notes are on the crystal's structure and ground state.", "Without a U, r²SCAN can turn an insulating sulfide or selenide with moments into a metal, as r²SCAN did GaV₄S₈ in our tests, though most such metals had no gap in HSE06 either.", "r²SCAN can give a metal moments that are too large, or that the real one lacks, and can choose the wrong order."], "structure": {"cell": {"a": 5.768, "c": 12.02}, "sites": [["Ni", "2c", "1/3", "2/3", 0.25], ["Ta", "2a", 0, 0, 0], ["Ta", "4f", "1/3", "2/3", 0.5028], ["S", "12i", -0.0005, 0.3324, 0.8703]], "relaxed_in": "r²SCAN", "starting_structure": "a calculated one from the Materials Cloud three-dimensional crystals database, as copied in the data set Massive Atomic Diversity"}, "values": {"band_gap_eV": 0.0}, "measured": ["Measured: band gap 0 eV (metallic, no gap)."], "ground_state": {"method": "r²SCAN", "program": "dft", "energy_above_hull_meV_per_atom": 0, "band_gap_eV": 0.0, "band_gap_with_spin_orbit_eV": 0.0, "magnetic_order": "antiferromagnetic"}, "run_times": {"this_property": ["HSE06 single point with band energies (20 atoms, 75 k-points, bands at 4 k-points, spin-polarised): 5.3 min on 16 vCPUs (AMD EPYC).", "HSE06 single point with band energies (20 atoms, 75 k-points, bands at 6 k-points, spin-polarised): 7.3 min on 32 vCPUs (AMD EPYC).", "PBEsol+U single point, 2 runs (20 atoms, 18 k-points, spin-polarised): 38 s to 2.1 min each on 4 vCPUs (Intel Xeon).", "PBEsol+U search for the lowest filling of the orbitals (20 atoms, 18 k-points, spin-polarised, light settings): 6.5 min on 4 vCPUs (AMD EPYC 7R43).", "PBEsol+U single point, 5 runs (20 atoms, 18 k-points, spin-polarised): 14 to 43 s each on 4 vCPUs, summing to 2.2 min.", "Together these used 6.1 vCPU-hours."]}}